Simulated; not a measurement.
{"formula": "BaSrAl4", "space_group": "F-43m", "property": "optical response and colour of a metal", "method": {"name": "r²SCAN", "program": "dft", "known_error": "In our tests on 21 metals, its reflectance near 633 nm missed the measured one by 4 percentage points in the median, but by 19 to 28 in copper, TiN and AuAl₂, and in an earlier test by 38 in VN."}, "notes": ["The spectrum is that of independent particles, without local fields or spin–orbit coupling. The free electrons' damping isn't calculated, but taken as 0.1 eV. The transitions between bands are smeared by 0.1 eV, and their lifetimes, which would smooth peaks and dips, are left out.", "A reflectance is a flat surface's at normal incidence, and the colour is that of its mirror reflection in daylight. They and ε are means over polarisations. The film is free-standing and has that mean ε, and the sunlight is AM1.5G. The sphere is far smaller than the wavelength, and a value for a range is a mean over photon energy. The dip is the lowest clear local minimum from 390 to 750 nm, and its place is only rough.", "The lowest plasmon is taken as the first energy at which ε₁ rises through zero with an ε₂ under 2, or under 5 if that zero is sharp. The strongest peak of energy loss can lie far higher. Over 8 eV ε₁ often grazes zero, so the plasmon can be many eV wide, and another zero could have counted. Its energy hasn't been tested against measurement."], "caution": "The crystal's structure or ground state is in some doubt; see the notes after the results.", "structure": {"cell": {"a": 8.386}, "sites": [["Ba", "4a", 0, 0, 0], ["Sr", "4c", 0.25, 0.25, 0.25], ["Al", "16e", 0.625, 0.625, 0.625]], "relaxed_in": "r²SCAN", "starting_structure": "a calculated one from the Alexandria database"}, "values": {"unscreened_plasma_energy_of_free_electrons_eV": 4.83, "lowest_plasmon_eV": 11.74, "interband_onset_eV": null, "reflectance_percent": {"450 nm": 57, "550 nm": 57, "633 nm": 65, "650 nm": 65}, "permittivity_at_633_nm": {"ε1": -10, "ε2": 19}, "dip_in_reflectance": {"wavelength_nm": 400, "reflectance_percent": 52}, "interband_ε2": {"0.5 eV": 63, "0.75 eV": 55, "1 eV": 30, "1.25 eV": 28, "1.5 eV": 28, "2 eV": 17, "3 eV": 11, "5 eV": 4.9}, "plasmonic_quality_−ε1/ε2_at_633_nm": 0.53, "colour_CIELAB": {"L*": 81, "a*": 2, "b*": 1, "C*": 3}, "sunlight_absorbed_by_an_opaque_piece_percent": 36, "daylight_through_a_10_nm_film_percent": 25, "absorption_of_a_small_sphere_in_water_um2_per_um3": {"400 to 700 nm": 17, "700 to 1350 nm": 4.9}, "mean_interband_ε2_from_800_to_2500_nm": 40}, "ground_state": {"method": "r²SCAN", "program": "dft", "energy_above_hull_meV_per_atom": 51, "magnetic_order": "none"}, "notes_on_the_results": {"notes": ["With the transitions between bands, the lowest plasmon lies at 11.74 eV, where the mean ε₁ rises through zero and ε₂, with the free electrons' part, is 0.23.", "The mean ε₂ of the transitions between bands is already over 1 at 0.3 eV, the lowest energy that is looked at, so no onset is given. A clear window, in which it stays under 1 just above the plasmon, is looked for only where the plasmon lies under 5 eV.", "The absorption of a small sphere of it in water has no strong, clear peak between 0.5 and 5 eV, but rises to 88 μm² per μm³ by 5 eV. The sphere's plasmon needs ε₁ near −3.5 and a small ε₂.", "The remaining notes are on the crystal's structure and ground state.", "Another structure of this formula, one from Alexandria in space group Imm2, lies 39 meV per atom below the crystal."]}, "run_times": {"this_property": ["r²SCAN single point with independent-particle optics (6 atoms, 432 k-points, 70 bands, k·p interpolation between the k-points): 14 s on 4 vCPUs (AMD EPYC)."]}}